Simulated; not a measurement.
{"formula": "NaSn2(AsO4)3", "space_group": "R-3c", "property": "electronic permittivity and Born charges", "method": {"name": "HSE06 perturbation theory, with the ions held, on the structure from r²SCAN", "program": "dft", "known_error": "In our tests of HSE06 on 19 crystals without moments, the electronic permittivity was typically 2% from the measured one, and at worst 35% too low."}, "notes": ["The indices and the reflectance, at normal incidence, hold well below the gap and above the vibrations, and the polarisability is by Clausius and Mossotti's relation. A single permittivity is a mean over directions, and the single index and the reflectance follow from the mean electronic permittivity. The principal indices are listed lowest first, and the birefringence is their spread.", "Tensors have x along a and y in the plane of a and b, and a Born tensor is that of the atom at its site's listed position, with a row for each direction of the field. An element's sites are numbered in the structure's order.", "The values leave out spin–orbit coupling.", "The remaining notes are on the crystal's structure and ground state.", "The gap in r²SCAN is typically 20 to 30% too narrow, by our tests."], "caution": "Some of these results are doubtful; see the notes after them.", "structure": {"cell": {"a": 9.017, "c": 22.728}, "sites": [["Na", "6b", 0, 0, 0], ["Sn", "12c", 0, 0, 0.1431], ["As", "18e", 0.2904, 0, 0.25], ["O", "36f", 0.0239, 0.1813, 0.9165], ["O", "36f", 0.0232, 0.2031, 0.1882]], "relaxed_in": "r²SCAN", "starting_structure": "a calculated one from the Materials Cloud three-dimensional crystals database, as copied in the data set Massive Atomic Diversity"}, "values": {"electronic_permittivity": 2.79, "refractive_index": 1.67, "principal_refractive_indices": [1.661, 1.677, 1.677], "birefringence": 0.015, "reflectance_below_the_gap": 0.063, "electronic_polarisability_Å3_per_formula_unit": 23.8, "electronic_permittivity_tensor": [[2.81, 0, 0], [0, 2.81, 0], [0, 0, 2.76]], "born_charges_e": [{"site": "Na", "mean": 1.19, "tensor": [[1.12, 0.01, 0], [-0.01, 1.12, 0], [0, 0, 1.35]]}, {"site": "Sn", "mean": 4.62, "tensor": [[4.67, -0.08, 0], [0.08, 4.67, 0], [0, 0, 4.52]]}, {"site": "As", "mean": 3.67, "tensor": [[3.91, 0, 0], [0, 3.61, -0.02], [0, -0.77, 3.48]]}, {"site": "O1", "mean": -1.82, "tensor": [[-1.36, 0.67, 0.21], [0.7, -2.67, -0.45], [0.35, -0.63, -1.44]]}, {"site": "O2", "mean": -1.75, "tensor": [[-1.38, 0.46, 0.51], [0.5, -1.84, -0.88], [0.43, -0.79, -2.04]]}]}, "ground_state": {"method": "r²SCAN", "program": "dft", "energy_above_hull_meV_per_atom": 6, "magnetic_order": "none"}, "notes_on_the_results": {"notes": ["The structure's stability wasn't tested in HSE06. In r²SCAN a vibration at Γ is imaginary, at 67i cm⁻¹.", "The remaining notes are on the crystal's structure and ground state.", "The crystal lies 6 meV per atom above another structure of this formula, one built by analogy with a form of NaSn₂P₃O₁₂, in space group R-3."]}, "run_times": {"this_property": ["HSE06 single point (36 atoms, 2×2×2 k-mesh): 46 s on 16 vCPUs (Intel Xeon).", "HSE06 DFPT permittivity and Born charges with their ground state (36 atoms, 2×2×2 k-mesh, further k-points of its own for the field's response): 86 s on 32 vCPUs (Intel Xeon).", "Together these used 58 vCPU-minutes."]}}